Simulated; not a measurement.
{"formula": "Li2ScOsO6", "space_group": "P2_1/c", "property": "magnetic ground state among collinear orders", "method": {"name": "r²SCAN", "program": "dft", "known_error": "On oxides and halides that come out as metals without a U in our tests, it told rightly whether a magnet has a net moment or is an antiferromagnet in 25 of 44, and gave moments to 32 of 38 that have no magnetic order. Its competing phases and elements may have used any of our builds. Put on one zero, their energies agreed within 0.13 meV per atom in nine of ten, but about one magnetic run in fifty ended in another state."}, "notes": ["The moments are spins alone, and a site's is that within a sphere whose radius is about 0.4 of its atom's shortest bond. That holds only a third to three quarters of a 4d or 5d ion's spin.", "A label such as O2 counts that element's sites, in the structure's order.", "The values with spin–orbit coupling rest on a further run, with no atom moved and the spins started along c. All the others leave it out.", "The polarisation is averaged over about 0.1 eV.", "Without a U, r²SCAN can turn an insulating oxide or halide with moments into a metal.", "The magnetic orders were compared without spin–orbit coupling, which is strong on Os, and can change which is lowest.", "r²SCAN can give a metal moments that are too large, or that the real one lacks, and can choose the wrong order."], "caution": "Some of these results are doubtful; see the notes after them.", "structure": {"cell": {"a": 5.143, "b": 5.33, "c": 9.075, "beta": 124.37}, "sites": [["Li", "4e", 0.2433, 0.025, 0.7469], ["Sc", "2a", 0, 0, 0], ["Os", "2d", 0.5, 0, 0.5], ["O", "4e", 0.1459, 0.0455, 0.2639], ["O", "4e", 0.2508, 0.6697, 0.0586], ["O", "4e", 0.4041, 0.1982, 0.0633]], "relaxed_in": "r²SCAN", "starting_structure": "a calculated one from the Alexandria database"}, "values": {"magnetic_order": "ferromagnetic", "kind_of_order_is_decided_in_this_method": false, "net_moment_μB_per_formula_unit": 0.97, "magnetisation_T": 0.11, "site_moments_μB": {"Os": 0.45, "O2": 0.03}, "spin_polarisation_at_fermi_level_percent": 79, "with_spin_orbit": {"sizes_of_spin_moments_μB": {"Os": 0.35}, "net_spin_moment_μB_per_formula_unit": 0.76}, "without_it_on_the_same_k_points": {"sizes_of_spin_moments_μB": {"Os": 0.45}, "net_spin_moment_μB_per_formula_unit": 0.97}, "list_of_orders": [{"order": "parallel spins", "energy_meV_per_magnetic_atom": 0}, {"order": "spins opposed in none of the Os–Os pairs at 5.14 Å, half at 5.27 Å and all at 7.49 Å", "energy_meV_per_magnetic_atom": 2.7}, {"order": "spins opposed in all of the Os–Os pairs at 5.14 Å, half at 5.27 Å and all at 7.49 Å (0.3 μB on Os)", "energy_meV_per_magnetic_atom": 3.3}, {"order": "spins opposed in all of the Os–Os pairs at 5.14 Å, half at 5.27 Å and none at 7.49 Å (0.3 μB on Os)", "energy_meV_per_magnetic_atom": 3.7}]}, "ground_state": {"method": "r²SCAN", "program": "dft", "energy_above_hull_meV_per_atom": 45}, "notes_on_the_results": {"notes": ["By their coarse meshes of k-points, the list's energies can be several meV off.", "The magnetic order is undecided, since the lowest states are too close to rank with confidence. One of them has opposed spins and no net moment, and the values are for another.", "This is the lowest state found from 11 collinear starts. The list's distances and energies, per Os, are from rougher runs with fewer k-points, on the structure relaxed from parallel spins. With the two compared states relaxed and with the full k-points, the best other state of short period (spins opposed in all of the pairs at 5.14 Å, half at 5.27 Å and all at 7.49 Å) lies 1.3 meV per Os higher. An order that turns over less often, as with two layers up and two down, or unevenly, as with one spin in four, lies closer to parallel spins, at +0.8 meV per Os with the full k-points, but isn't counted as the best other state. The list leaves out further states, from +5.7 up.", "It isn't a half-metal: the minority spin has a gap of 1.56 eV, but the Fermi level lies 0.12 eV above it."]}}